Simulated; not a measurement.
{"formula": "In2GeTe4", "space_group": "I-42m", "property": "surface energy and work function", "of": {"face": "(1 0 1)", "termination": "Te, with In at 0.84 Å beneath it as cut"}, "method": {"name": "r²SCAN+rVV10 on a slab", "program": "dft"}, "notes": ["The cut breaks 4.5 In–Te (2.82 Å) bonds per nm², for the two new faces together.", "The slab is bare and stoichiometric. A learned potential (PET-OMat) chose its cut and starting positions, from which r²SCAN+rVV10 relaxed it.", "The values leave out spin–orbit coupling."], "caution": "Some of these results are doubtful; see the notes after them.", "structure": {"cell": {"a": 6.245, "c": 12.823}, "sites": [["In", "4d", 0, 0.5, 0.25], ["Ge", "2a", 0, 0, 0], ["Te", "8i", 0.2165, 0.2165, 0.3846]], "relaxed_in": "r²SCAN+rVV10", "starting_structure": "a calculated one from the Alexandria database", "slab": {"atoms": 21, "thickness_A": 16.8, "surface_cell": {"a": 6.25, "b": 7.79, "gamma": 113.6}}}, "values": {"surface_energy_J_per_m2": null, "work_function_eV": null}, "ground_state": {"method": "r²SCAN+rVV10", "program": "dft", "energy_above_hull_meV_per_atom": 114, "magnetic_order": "none"}, "notes_on_the_results": {"notes": ["More than 3.5 Å below the face, neighbouring atoms move 0.7 Å against each other as the slab relaxes, so it may no longer be a piece of this crystal. So its figures are unreliable, and none is given as a value.", "The remaining notes are on the crystal's structure and ground state.", "The ground state's bands, in r²SCAN+rVV10, touch or overlap only slightly, and that functional can close a real gap."], "on_the_method": {"known_error": "None applies, since it gives no value."}}, "run_times": {"this_property": ["The learned potential PET-OMat, first guess at the structure, which DFT may not use (7 atoms): 11 s on 4 vCPUs (AMD EPYC).", "The learned potential PET-OMat, screening and relaxations of candidate slabs, 3 runs (at most 112 atoms): from 69 s (1 face) to 6.1 min (13 faces) on 16 vCPUs, summing to 8.7 min.", "r²SCAN+rVV10 relaxation in a fixed cell, 3 runs (cell with vacuum): from 43 s (28 atoms, 25 k-points, 4 steps) to 2.6 min (28 atoms, 36 k-points, 12 steps) on 16 vCPUs, summing to 4.4 min.", "r²SCAN+rVV10 single point, 6 runs: from 26 s (7 atoms, 972 k-points) to 77 s (28 atoms, 45 k-points, cell with vacuum) on 16 vCPUs (AMD EPYC), summing to 4.4 min.", "Together these used 4.7 vCPU-hours.", "These runs were for 3 cuts of its faces together."]}}